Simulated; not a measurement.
{"formula": "BaSr2O3", "space_group": "P-3m1", "property": "point defect", "of": {"defect": "interstitial H"}, "method": {"name": "DD-RSH-CAM supercell at one k-point, with the atoms held where r²SCAN left them after a search in PBEsol, and corrected for its size", "program": "VASP 6.6.1, with our DFT code for the band gap and the permittivities, and pydefect 0.10.1 for the correction", "known_error": "Hydrogen's levels were 0.13 eV from measured ones on average in eight semiconductors, though in wide gaps it came out deep where a shallow state is also seen."}, "notes": ["Charges from +1 to −1 were calculated, in a supercell of 54 atoms whose images lie 11.2 Å apart. There, at one mean-value k-point, away from Γ, VASP relaxed twelve defect structures with PBEsol, and then, with r²SCAN, the best at each charge that the defect held. A relaxation stops, often at its first step in the second functional, once it is predicted to gain under 4 meV more in the first or 8 meV in the second, and that gain is counted. One that runs out of steps may have up to 50 meV left. The size correction (after Kumagai and Oba) uses a static permittivity of 23 to 25 by axis.", "Only its likeliest places were calculated, so a lower one may have been missed. Only the nearest neighbours are listed, so longer bonds may be left out.", "In our tests on nine oxides of Zn, Cd or main-group metals, DD-RSH-CAM's gap was always wider than the measured one, by 0.7 eV on average. So this gap may be too wide, and levels may lie nearer one edge or both than is given.", "The remaining notes are on the crystal's structure and ground state.", "The gap in r²SCAN is typically 20 to 30% too narrow, by our tests."], "caution": "Some of these results are doubtful; see the notes after them.", "structure": {"cell": {"a": 3.731, "c": 9.195}, "sites": [["Ba", "1a", 0, 0, 0], ["Sr", "2d", "1/3", "2/3", 0.3404], ["O", "1b", 0, 0, 0.5], ["O", "2d", "1/3", "2/3", 0.8189]], "relaxed_in": "r²SCAN", "starting_structure": "a calculated one from the Open Quantum Materials Database"}, "values": {"host_band_gap_eV": 5.58, "stable_charges": null, "transition_levels": [{"charges": "+1/-1", "above_valence_band_eV": null, "below_conduction_band_eV": null}]}, "ground_state": {"method": "r²SCAN", "program": "our DFT code", "energy_above_hull_meV_per_atom": 20, "magnetic_order": "none"}, "notes_on_the_results": {"notes": ["VASP then ran DD-RSH-CAM on two of the defect's structures and on the perfect cell, with the atoms held. Those are the states that were stable in r²SCAN or might become so, and the hybrid hasn't tested any other charge. The valence-band top is the perfect cell's highest level, moved by r²SCAN's step from its k-point to the true top, and the gap of 5.6 eV is DD-RSH-CAM's by our DFT code. DD-RSH-CAM's share of exact exchange falls from 100% at short range to 27% at long range, which is the inverse of the crystal's electronic permittivity, and is half way between at 0.3 Å.", "As the Fermi level rises through the gap, the defect's charge seems to go from +1 to −1. (+1/−1) isn't settled: at a charge of 0, the search for a trapped electron found only one that has at most a quarter of its orbital on any one atom, and whose depth this method can't give. Whatever that state's energy, the charges +1 and −1 cross 4.33 eV above the valence-band top and 1.25 eV below the conduction-band bottom, so the donor level is at least that deep. The charge of −1 may not be stable at all, since the state at a charge of 0 may lie lower.", "Counting from the valence-band top, the study from r²SCAN's energies, in HSE06's gap of 4.2 eV, has (+1/−1) unsettled at 3.15 eV.", "At a charge of +1, it has 1 O at 0.97 Å. At a charge of −1, it has 1 Sr at 2.24 Å, 3 Ba at 2.27 to 2.30 Å and 4 O at 2.53 to 2.66 Å."]}, "run_times": {"this_property": ["Our DFT code, r²SCAN DFPT permittivity and Born charges with their ground state (6 atoms, 72 k-points, further k-points of its own for the field's response): 12 s on 4 vCPUs (Intel Xeon 6975P-C).", "Our DFT code, RPA@r²SCAN dielectric matrix at one q-point with its ground state (6 atoms, 9 k-points, 995 empty bands, 150 eV screening cutoff): 9 s on 16 vCPUs (Intel Xeon).", "Our DFT code, DD-RSH-CAM single point (6 atoms, 50 k-points): 9 s on 16 vCPUs (Intel Xeon).", "Our DFT code, DD-RSH-CAM's screened stand-in single point with band energies (6 atoms, 50 k-points, bands at 1 k-point): 16 s on 16 vCPUs (AMD EPYC).", "Our DFT code, r²SCAN single point (6 atoms, 72 k-points): 3 s on 4 vCPUs (Intel Xeon 6975P-C).", "Our DFT code, HSE06 single point with band energies (6 atoms, 50 k-points, bands at 1 k-point): 14 s on 16 vCPUs (AMD EPYC).", "Our DFT code, r²SCAN single point with band energies (6 atoms, 243 k-points, bands at 4 k-points): 5 s on 4 vCPUs (Intel Xeon 6975P-C).", "Our DFT code, r²SCAN DFPT Γ-point phonons, permittivity and Born charges with their ground state (6 atoms, 72 k-points, further k-points of its own for the field's response): 23 s on 4 vCPUs (Intel Xeon Platinum 8488C).", "pydefect, finite-size charge corrections, 18 runs: 2 to 3 s each on 4 vCPUs, summing to 39 s.", "Its runs, timed or not, include those on the perfect crystal, and the semilocal search for the defect's structures."]}}